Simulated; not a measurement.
{"formula": "CdGeAs2", "space_group": "I-42d", "property": "relaxed structure and ground state", "method": {"name": "B3LYP", "program": "dft", "in_general": "The crystal is relaxed with density functional theory in a plane-wave PAW code, using B3LYP, a hybrid functional that was fitted to molecules, with a fifth of exact exchange, with spin. DFT starts from a learned potential's guess (PET-MAD or PET-OMat) where that lies near the starting structure, and from the starting structure too where the guess goes far. A few collinear magnetic orders are tried wherever a moment survives, and the relaxation keeps the starting symmetry unless such an order lowers it. All this is at 0 K, for perfectly ordered crystals, without zero-point energy, spin–orbit coupling, a Hubbard U or long-range dispersion forces. Here r²SCAN relaxes each crystal first and searches its magnetic orders. B3LYP then relaxes it again on a coarser k-mesh, and its energy is corrected to the usual mesh by the change that r²SCAN shows between the two. In HSE06, where we tested it, that leaves an error of about 2 meV per atom in an insulator, and up to 20 in a metal. Where both functionals give a crystal no moments and a gap of over 0.15 eV, and r²SCAN shows that the coarser mesh displaces its structure, that is corrected in the same way."}, "caution": "Some of these results are doubtful; see the notes after them.", "values": {"volume_Å3_per_atom": 26.63, "density_g_per_cm3": 5.22, "formation_energy_eV_per_atom": -0.152, "magnetic_order": "none"}, "structure": {"cell": {"a": 6.076, "c": 11.541}, "sites": [["Cd", "4a", 0, 0, 0], ["Ge", "4b", 0, 0, 0.5], ["As", "8d", 0.2786, 0.25, 0.125]], "relaxed_in": "B3LYP", "starting_structure": "a calculated one from the Materials Project", "before_relaxation": {"space_group": "I-42d", "cell": {"a": 5.978, "c": 11.329}, "sites": [["Cd", "4a", 0, 0, 0], ["Ge", "4b", 0, 0, 0.5], ["As", "8d", 0.2788, 0.25, 0.125]]}}, "notes_on_the_results": {"notes": ["Relaxed CdGeAs₂: space group I-42d, 8 atoms in the primitive cell, 26.63 Å³ per atom, 5.22 g/cm³", "Neighbours: Cd has 4 As at 2.69 Å [CdAs₄ tetrahedron, angles 107 to 115°]. Ge has 4 As at 2.49 Å [GeAs₄ tetrahedron]. As has 2 Ge at 2.49 Å and 2 Cd at 2.69 Å.", "Formation energy: −0.152 eV per atom, from hcp Cd (space group P6_3/mmc), Ge (space group Fd-3m) and grey As (space group R-3m).", "Magnetism: no moments.", "r²SCAN had relaxed the crystal to 25.26 Å³ per atom.", "Band gap (B3LYP): not settled. The run ends with no gap, but an unscreened hybrid keeps a slight overlap of bands that its start had, so a gap of a few tenths of an eV isn't ruled out."]}, "run_times": {"this_calculation": ["r²SCAN single point, 7 runs (8 atoms): from 4 s (75 k-points) to 28 s (75 k-points, spin-polarised) on 4 vCPUs, summing to 87 s.", "r²SCAN relaxation (8 atoms, 200 k-points, 4 steps): 80 s on 4 vCPUs (Intel Xeon).", "B3LYP relaxation (8 atoms, 75 k-points, 5 steps): 2.8 min on 16 vCPUs (AMD EPYC).", "r²SCAN single point with band energies, 4 runs (8 atoms, 5×5×5 k-mesh): from 8 s (bands at 13 k-points) to 16 s (bands at 70 k-points) on 4 vCPUs (AMD EPYC), summing to 41 s.", "r²SCAN single point with band energies (8 atoms, 5×5×5 k-mesh, bands at 302 k-points): 16 s on 16 vCPUs (AMD EPYC).", "B3LYP single point (8 atoms, 75 k-points): 30 s on 16 vCPUs (AMD EPYC).", "B3LYP single point with band energies, 3 runs (8 atoms, 75 k-points): from 73 s (bands at 1 k-point) to 85 s (bands at 11 k-points) on 16 vCPUs (AMD EPYC), summing to 4.0 min.", "Together these used 2.2 vCPU-hours."]}}